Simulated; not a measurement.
{"material": "amorphous SiO₂/largely crystalline HfO₂ with an oxide layer of 75% P and 25% Pr", "family": "dipole layers between amorphous silica and largely crystalline hafnia", "design": {"dopant": "P", "codopant": "Pr", "share": 25}, "added_cations_1e14_per_cm2": {"P": 5.44, "Pr": 1.81}, "method": "Learned potentials made this structure. NEP89 quenched the two films, and PET-MAD relaxed them, and then, with every mass set to 25 u, melted the middle of the stack at 5000 K, held it at 3200 K for 4.5 ps, cooled it to 1400 K in 9 ps and then to 100 K, and relaxed it. r²SCAN in our DFT code at 500 eV (PAW, Γ point, dipole correction) then relaxed it for up to 12 steps, towards 0.12 eV/Å. Atoms tagged 0 stayed where the potentials put them, and those tagged 2 moved as one body. The undoped stacks' and crystalline oxides' values were calculated beforehand in our DFT code, with the same PAW files. A threshold shift is the vacuum step of a blank, which is the same stack with a layer of HfO₂, less this stack's. The learned potential is poor for open 4f shells, so it melted La in place of Pr, and only the DFT relaxation tells the two apart. There Pr is trivalent, with its 4f electrons held in the core, so their levels are left out of the gap. In trials with P alone, no chain of bonds joined the silica to the hafnia in 3 of 16 cells. The shift of such a cell is that of two separate faces with the oxide between them, and not of a bonded gate stack.", "check_against_measurements": "This method missed its check: for six elements, differences between mean shifts were 0.32 V off, where 0.25 was allowed and predicting no change gives 0.44. That supports a large change's direction, and not its size. The other quantities are unchecked. No measured shift was compared for P. No measured shift was compared for Pr.", "limits": "There is no silicon channel, gate metal or fixed charge, and the layer was put at the interface by hand. The potentials have no explicit long-range electrostatics. PET-MAD's energies favour large dipoles more than r²SCAN's do, so it probably exaggerates differences between layers. The slab's free faces can set its gap. The melt's height is fixed by an assumed volume for each oxide, which the added thickness mostly repeats.", "note": "This is one small glass. Its step scatters from glass to glass by 0.6 to 1.2 V, depending on the layer, so only the mean of many is a prediction. A state's shares are as our DFT code divides it among the atoms, and another division would give other shares.", "caution": "Some of these results are doubtful; see the notes after them.", "zero_of_the_shifts": "The blank only adds HfO₂ to HfO₂, which should shift nothing, yet its vacuum step lies 0.26 ± 0.05 V from that of the stack with no layer, for an unknown cause. So the zero of these shifts is unsure by about that much, and those from the blank were mostly more negative than the measured ones.", "threshold_shift_of_all_cells_V": {"mean": -0.481, "standard_error": 0.098, "cells": 127, "mean_from_the_stack_with_no_layer": -0.208}, "r2SCAN": {"vacuum_step_hafnia_less_silica_eV": -0.478, "slab_gap_eV": 3.925, "highest_filled_state_shares": {"O": 0.96, "Si": 0.0, "Hf": 0.04, "P": 0.0, "Pr": 0.0}, "lowest_empty_state_shares": {"O": 0.39, "Si": 0.0, "Hf": 0.61, "P": 0.0, "Pr": 0.0}, "threshold_shift_V": -0.91, "largest_force_left_eV_per_angstrom": 0.982, "dopants": {"P": {"effective_coordination_number": 3.9, "oxygen_bond_angstrom": 1.538, "share_of_its_oxygens_on_Si": 0.04, "share_of_its_oxygens_on_Hf": 0.74}, "Pr": {"effective_coordination_number": 6.09, "oxygen_bond_angstrom": 2.46, "share_of_its_oxygens_on_Si": 0.31, "share_of_its_oxygens_on_Hf": 0.46}}, "Si_O_Si_bridges": 47, "oxygens_on_one_Si": 3, "O_O_bonds": 0}, "structure_from_the_learned_potentials": {"cell_angstrom": [10.5, 10.5, 30.0], "elements": "O O O Si O O Si Si O O O O O O Si O O Si Si O O O Si O O Si Si Si Si O O O Si Si O O O O O O O O O Si O Si O O O O O O Si Si Si O Si O Si O Si O O Si O Si Si O O O O O O O Hf O O O Hf O O O Hf O O O O Hf Hf Hf O Hf Hf Hf O Hf Hf O Hf O Hf Hf O O O Hf Hf O O O O O Hf O O O Hf O O O Hf Hf O Hf O Hf Hf O O O O O O O O O Hf O O O O O O O P O O P O O P O P P O Pr O O P Pr O O O O O O O O O O", "tags": "00101011101100111000011000001111010101111000110011001100011111110000110021212221121112122211212111211121221221111212221222212111111222112222121211111111111111111111111111", "positions_angstrom": [[1.993, 1.491, 8.764], [4.124, 2.274, 7.368], [1.274, 9.407, 11.94], [9.264, 4.665, 5.843], [9.182, 9.445, 10.294], [5.684, 2.677, 5.336], [4.459, 10.11, 9.373], [3.7, 3.872, 11.076], [7.735, 0.9, 10.106], [8.797, 4.752, 7.398], [6.565, 8.405, 12.374], [0.89, 5.786, 9.74], [2.145, 7.383, 7.828], [10.11, 0.345, 8.52], [6.418, 5.21, 10.543], [9.394, 8.094, 12.248], [3.447, 3.646, 9.534], [0.971, 0.713, 7.757], [4.201, 2.12, 5.762], [4.209, 0.537, 5.4], [8.827, 8.846, 5.853], [3.665, 2.55, 11.989], [8.656, 10.457, 9.141], [0.707, 1.694, 6.474], [6.186, 9.282, 5.832], [2.077, 8.446, 6.595], [9.853, 7.606, 6.163], [4.667, 9.713, 6.22], [4.526, 1.228, 11.643], [0.369, 8.638, 14.486], [7.815, 4.94, 11.327], [6.636, 4.662, 9.028], [0.854, 7.152, 8.792], [8.884, 3.712, 11.142], [7.365, 2.613, 7.467], [5.164, 4.488, 11.266], [4.688, 10.034, 7.809], [3.038, 9.534, 9.923], [0.704, 6.27, 12.624], [0.769, 8.186, 9.979], [3.702, 10.489, 12.28], [10.065, 7.369, 7.789], [2.804, 2.816, 5.189], [7.881, 3.848, 8.385], [4.588, 1.104, 10.008], [7.598, 1.113, 11.728], [1.689, 9.894, 7.2], [1.978, 3.761, 7.466], [10.409, 4.09, 11.485], [3.908, 7.957, 11.754], [3.549, 8.567, 5.92], [7.71, 10.076, 7.856], [2.868, 9.298, 11.543], [0.935, 5.34, 11.337], [2.926, 2.761, 8.335], [8.186, 3.61, 5.17], [1.425, 3.113, 6.08], [5.602, 9.236, 10.118], [8.029, 8.834, 12.926], [8.186, 10.428, 12.666], [5.501, 8.069, 11.225], [8.433, 2.461, 12.052], [6.046, 1.322, 12.157], [10.412, 8.819, 11.169], [9.304, 6.249, 5.427], [7.235, 2.443, 5.845], [7.643, 9.903, 6.246], [7.726, 0.898, 5.554], [8.838, 3.321, 9.569], [2.53, 4.862, 11.639], [0.268, 4.088, 5.51], [0.856, 7.983, 5.611], [8.321, 4.901, 24.777], [9.377, 8.401, 21.218], [1.776, 3.148, 24.401], [1.436, 4.124, 20.153], [8.318, 1.402, 24.773], [0.305, 10.15, 23.016], [9.691, 8.399, 23.303], [4.276, 1.39, 21.182], [3.775, 8.513, 21.304], [0.303, 3.151, 23.014], [7.781, 7.625, 17.174], [3.441, 8.527, 18.73], [1.346, 9.878, 19.575], [3.028, 10.156, 22.818], [0.967, 1.257, 17.74], [1.777, 10.149, 24.404], [1.777, 6.648, 24.397], [7.028, 6.649, 24.405], [3.63, 0.662, 18.703], [0.108, 1.286, 19.557], [4.443, 8.401, 23.3], [3.096, 10.32, 20.637], [3.071, 8.401, 24.77], [7.84, 9.738, 20.654], [8.056, 6.822, 20.629], [5.028, 6.943, 19.526], [7.024, 3.149, 24.402], [10.42, 5.342, 18.515], [7.991, 2.876, 20.643], [5.518, 1.509, 18.834], [0.628, 1.4, 24.83], [9.799, 5.253, 20.966], [3.071, 4.899, 24.768], [9.691, 1.399, 23.302], [2.125, 10.218, 17.801], [5.88, 8.403, 24.83], [5.553, 3.148, 23.012], [8.072, 8.234, 19.105], [8.934, 0.205, 18.859], [6.446, 4.078, 15.467], [3.068, 3.061, 20.744], [3.03, 6.651, 22.814], [6.629, 6.526, 15.816], [5.556, 6.651, 23.015], [4.438, 1.399, 23.302], [0.63, 4.902, 24.827], [6.858, 1.225, 20.44], [8.279, 10.15, 22.819], [7.026, 10.15, 24.402], [9.689, 4.9, 23.302], [8.321, 8.399, 24.775], [9.77, 6.883, 14.369], [0.63, 8.397, 24.828], [5.774, 4.88, 19.271], [3.222, 6.772, 20.697], [5.716, 5.74, 13.645], [5.715, 8.236, 17.477], [1.76, 1.516, 20.76], [7.072, 4.818, 20.864], [8.278, 6.65, 22.819], [0.306, 6.649, 23.008], [5.879, 4.899, 24.827], [9.372, 1.322, 21.233], [4.1, 4.995, 21.089], [4.442, 4.899, 23.298], [5.877, 1.399, 24.828], [3.024, 3.145, 22.815], [3.07, 1.401, 24.778], [9.289, 6.608, 16.284], [8.275, 3.153, 22.818], [4.444, 3.239, 19.336], [5.557, 10.15, 23.009], [8.281, 0.382, 17.407], [6.811, 8.18, 21.308], [1.386, 6.574, 15.235], [4.988, 3.837, 16.252], [1.328, 6.57, 20.166], [5.038, 2.434, 16.801], [0.459, 5.297, 19.911], [9.48, 2.966, 19.295], [6.766, 5.507, 14.709], [4.991, 8.388, 18.785], [8.212, 8.197, 14.37], [3.343, 5.961, 13.809], [4.985, 4.908, 17.347], [1.884, 8.806, 16.437], [1.665, 8.115, 15.1], [8.772, 4.069, 17.347], [5.511, 9.598, 19.598], [8.205, 5.342, 14.19], [6.765, 0.521, 17.641], [8.496, 9.545, 16.7], [7.474, 5.879, 18.498], [2.92, 8.228, 14.24], [8.809, 1.64, 16.759], [6.915, 3.206, 18.787], [3.917, 4.145, 15.221], [5.993, 6.747, 10.466]]}, "structure_after_r2SCAN": {"cell_angstrom": [10.5, 10.5, 30.0], "elements": "O O O Si O O Si Si O O O O O O Si O O Si Si O O O Si O O Si Si Si Si O O O Si Si O O O O O O O O O Si O Si O O O O O O Si Si Si O Si O Si O Si O O Si O Si Si O O O O O O O Hf O O O Hf O O O Hf O O O O Hf Hf Hf O Hf Hf Hf O Hf Hf O Hf O Hf Hf O O O Hf Hf O O O O O Hf O O O Hf O O O Hf Hf O Hf O Hf Hf O O O O O O O O O Hf O O O O O O O P O O P O O P O P P O Pr O O P Pr O O O O O O O O O O", "tags": "00101011101100111000011000001111010101111000110011001100011111110000110021212221121112122211212111211121221221111212221222212111111222112222121211111111111111111111111111", "positions_angstrom": [[1.993, 1.491, 8.764], [4.124, 2.274, 7.368], [1.284, 9.67, 11.779], [9.264, 4.665, 5.843], [9.146, 9.445, 10.257], [5.684, 2.677, 5.336], [4.487, 10.139, 9.397], [3.748, 3.977, 11.046], [7.82, 1.017, 10.068], [8.797, 4.752, 7.398], [6.753, 8.578, 12.326], [0.941, 5.808, 9.744], [2.145, 7.383, 7.828], [10.11, 0.345, 8.52], [6.484, 5.331, 10.494], [9.512, 8.253, 12.253], [3.437, 3.674, 9.527], [0.971, 0.713, 7.757], [4.201, 2.12, 5.762], [4.209, 0.537, 5.4], [8.827, 8.846, 5.853], [3.808, 2.681, 11.982], [8.65, 10.487, 9.125], [0.707, 1.694, 6.474], [6.186, 9.282, 5.832], [2.077, 8.446, 6.595], [9.853, 7.606, 6.163], [4.667, 9.713, 6.22], [4.621, 1.339, 11.587], [0.48, 9.113, 14.338], [7.866, 5.041, 11.283], [6.627, 4.648, 9.02], [0.854, 7.152, 8.792], [8.952, 3.838, 11.121], [7.365, 2.613, 7.467], [5.138, 4.769, 11.218], [4.688, 10.034, 7.809], [3.155, 9.522, 10.082], [0.848, 6.451, 12.593], [0.774, 8.21, 9.954], [3.863, 10.625, 12.298], [10.065, 7.369, 7.789], [2.804, 2.816, 5.189], [7.881, 3.848, 8.385], [4.607, 1.174, 9.957], [7.691, 1.269, 11.68], [1.689, 9.894, 7.2], [1.978, 3.761, 7.466], [10.454, 4.232, 11.536], [4.183, 7.98, 11.714], [3.549, 8.567, 5.92], [7.71, 10.076, 7.856], [2.972, 9.349, 11.783], [1.006, 5.44, 11.35], [2.926, 2.761, 8.335], [8.186, 3.61, 5.17], [1.425, 3.113, 6.08], [5.755, 9.377, 10.072], [8.169, 9.06, 12.91], [8.34, 10.629, 12.618], [5.725, 8.188, 11.154], [8.506, 2.607, 12.041], [6.142, 1.469, 12.077], [10.474, 8.972, 11.094], [9.304, 6.249, 5.427], [7.235, 2.443, 5.845], [7.643, 9.903, 6.246], [7.726, 0.898, 5.554], [8.906, 3.412, 9.555], [2.588, 4.954, 11.655], [0.268, 4.088, 5.51], [0.856, 7.983, 5.611], [8.702, 5.533, 24.489], [9.764, 9.029, 20.921], [2.158, 3.78, 24.113], [1.832, 4.805, 19.879], [8.7, 2.033, 24.485], [0.686, 10.781, 22.728], [10.073, 9.03, 23.014], [4.622, 1.988, 20.886], [4.118, 9.129, 20.991], [0.684, 3.782, 22.726], [8.101, 8.196, 16.87], [3.765, 9.06, 18.317], [1.698, 10.468, 19.266], [3.409, 10.788, 22.53], [1.364, 1.811, 17.413], [2.159, 10.781, 24.115], [2.159, 7.279, 24.109], [7.409, 7.28, 24.117], [3.936, 1.228, 18.414], [0.478, 1.904, 19.22], [4.825, 9.033, 23.012], [3.413, 10.94, 20.362], [3.453, 9.033, 24.481], [8.257, 10.352, 20.379], [8.423, 7.433, 20.328], [5.376, 7.558, 19.227], [7.405, 3.78, 24.114], [10.771, 5.953, 18.234], [8.362, 3.469, 20.371], [5.85, 2.051, 18.62], [1.01, 2.032, 24.541], [10.178, 5.901, 20.686], [3.453, 5.53, 24.48], [10.072, 2.031, 23.014], [2.497, 10.758, 17.481], [6.262, 9.034, 24.542], [5.935, 3.78, 22.724], [8.46, 8.811, 18.783], [9.303, 0.803, 18.577], [6.678, 4.495, 15.265], [3.416, 3.694, 20.474], [3.411, 7.282, 22.526], [6.898, 6.919, 15.654], [5.937, 7.282, 22.727], [4.82, 2.03, 23.014], [1.012, 5.534, 24.539], [7.23, 1.809, 20.202], [8.66, 10.781, 22.53], [7.408, 10.781, 24.114], [10.071, 5.531, 23.014], [8.703, 9.031, 24.487], [10.02, 7.241, 14.21], [1.012, 9.028, 24.54], [6.112, 5.468, 19.032], [3.574, 7.389, 20.4], [5.928, 6.15, 13.475], [6.086, 8.828, 17.171], [2.107, 2.154, 20.445], [7.445, 5.429, 20.593], [8.659, 7.281, 22.531], [0.687, 7.28, 22.72], [6.26, 5.531, 24.538], [9.76, 1.918, 20.933], [4.483, 5.623, 20.798], [4.824, 5.531, 23.01], [6.259, 2.03, 24.54], [3.406, 3.776, 22.526], [3.451, 2.032, 24.489], [9.606, 6.982, 16.106], [8.657, 3.784, 22.53], [4.817, 3.806, 19.111], [5.939, 10.782, 22.721], [8.627, 0.976, 17.129], [7.189, 8.812, 20.991], [1.817, 7.206, 15.043], [5.234, 4.309, 16.069], [1.676, 7.235, 19.856], [5.276, 2.915, 16.626], [0.824, 5.949, 19.619], [9.868, 3.573, 19.022], [6.988, 5.923, 14.533], [5.314, 8.978, 18.455], [8.416, 8.544, 14.392], [3.555, 6.27, 13.584], [5.245, 5.41, 17.125], [2.44, 9.581, 15.793], [1.887, 8.725, 14.701], [9.047, 4.674, 17.124], [5.786, 10.201, 19.265], [8.432, 5.761, 14.003], [7.124, 1.12, 17.397], [8.838, 10.14, 16.424], [7.777, 6.474, 18.232], [2.865, 8.702, 13.488], [9.162, 2.238, 16.499], [7.262, 3.788, 18.545], [4.135, 4.57, 15.044], [6.277, 6.91, 10.346]]}, "notes_on_the_results": {"known_limit": "Where our DFT code holds a lanthanide's 4f shell in the core, it uses pslibrary's PAW files with an added f projector. That projector was set by agreement with VASP, so a repeat in VASP isn't wholly independent. "}, "run_times": ["melt and quench of 2 cells with the learned potential PET-MAD, 64 runs (170 atoms): 2,153 to 7,219 s each on 4 vCPUs (AMD EPYC, Intel Xeon).", "r²SCAN relaxation in our DFT code, 128 runs (170 atoms): 154 to 1,458 s each on 16 vCPUs (AMD EPYC, Intel Xeon).", "HSE06 single point in our DFT code, 4 runs (170 atoms): 589 to 889 s each on 16 vCPUs (AMD EPYC, Intel Xeon)."]}